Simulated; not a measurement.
{"title": "Selective deposition: MoCl₅ [molybdenum pentachloride] on a layer of the inhibitor SiMe(NMe₂)₃ [tris(dimethylamino)(methyl)silane] on bare W(110)", "layer": {"each_molecule_binds_by": "SiMe(NMe₂)₃ → SiC₅H₁₅N₂* + C₂H₆N*", "molecules_in_the_full_cell": 2, "molecules_per_nm2": 1.3, "note": "The layer is taken as given here, whether or not it would form and last at a process's temperature."}, "notation": "A star marks what is bound to the surface, and an inhibitor's group is written as its formula in square brackets.", "series": [{"series": "Selective deposition: MoCl₅ [molybdenum pentachloride] on a layer of SiMe(NMe₂)₃ [tris(dimethylamino)(methyl)silane] on each surface", "what_changes": "the surface"}, {"series": "Selective deposition: each precursor on a layer of SiMe(NMe₂)₃ [tris(dimethylamino)(methyl)silane] on bare W(110)", "what_changes": "the precursor"}, {"series": "Selective deposition: MoCl₅ [molybdenum pentachloride] on a layer of each inhibitor on bare W(110)", "what_changes": "the inhibitor"}], "method": {"slab": "The slab was cut from the bulk crystal, with 4 atomic layers. The lowest 2 are held at the bulk's places. Its pattern was then repeated in a wider cell. Learned potentials proposed the layer's packing. For this record DFT relaxed all but the 42 held atoms of the slab's 148 (W₈₄Si₂C₁₄H₄₂N₆), in a periodic cell of 12.94 by 12.94 Å at 118° (1.48 nm²) that is 27.5 Å high. Those atoms and that height are the full layer's.", "dft": "Plane-wave PAW DFT, with a cutoff of 510 eV (around which the plane waves fade out), a 2×2 mesh of k-points shifted from Γ by 0.5 and 0.5 of a step, Gaussian smearing of 0.2 eV and a dipole correction. Each gas is one molecule in a box, at the same cutoff. Structures were converged on r²SCAN+rVV10's own forces, to 0.05 eV/Å, or at worst 0.1, unless a doubt says otherwise, by our optimiser, in which a learned potential only chooses the next point. Each energy is then a single point with a search for lower electronic states, magnetic ones included. The values in optB88-vdW and rev-vdW-DF2 are such single points on r²SCAN+rVV10's structures, and not those methods' own minima or saddles.", "search": "The structures were proposed by the potential PET-MAD (PET-MAD-S 1.6, learned from r²SCAN without spin), with D3(BJ) added. For binding, the whole precursor was dropped on the layer from up to 32 starts, and the lowest were briefly annealed with the layer. A reaction's own start counts as bound too, unless the potential's way in to it has a hump that would hinder it. A lower start behind such a hump is noted, or listed as a reaction if it binds by over 1.8 eV. Each search's energies count from the lowest, in DFT, of a few forms of the layer alone, among them any lower one that it had itself made. These reactions were searched, unless a note says otherwise: the sort that is fastest on the clean face and up to two others, at the roomiest places that the layer leaves, and the likeliest of a few sorts of attack on the inhibitor. For each, the precursor was lowered into the layer from up to 32 starts, held with its bonds half made, and annealed. The lowest structures were climbed to saddles, or scanned along those bonds. Where the top was low, the precursor was also drawn back out by stages, to look for a higher point on its way in. DFT then converged the best path's top and its products, but didn't follow the path between them. A saddle has a negative curvature in DFT along the reacting bonds, and may have soft unstable motions besides. Where none was reached, the top is a structure that springs held, without the springs' energy, which can lie above or below the true saddle. Where the way in has a top too, the values are for the one whose free energy at 500 K is estimated to be higher, and each rate takes whichever is higher by its own method and temperature. A second learned potential also annealed some of the best structures, and its structure is used where DFT found that clearly lower. A lower pose or path, or another reaction altogether, may exist.", "states": "All of these are r²SCAN+rVV10's, unless a key names another method. An atom's number is its place in the cell, and a bonded neighbour is any atom within about 1.3 times the sum of the covalent radii, which at a saddle can be a mere contact. Energies count from the surface before the step, with any arriving gas far away. Atoms' moments are Hirshfeld's. The dipole is the whole cell's, and is positive where its positive end is on top. The room above a site is the mean distance to the inhibitors' nearest heavy atom from points 1.5, 3 and 4.5 Å above it, each counted up to 6 Å. Positions are those of the precursor and the atoms that hold it, with the vacuum along +z.", "rates": "Rates are by transition-state theory, from each named method's energies on r²SCAN+rVV10's structures, with a value for each temperature. The spread is the range of the methods' logarithms. rev-vdW-DF2 and optB88-vdW are close kin, so their agreement shows little. Gases are ideal, with their translation, rigid rotation, symmetry number and spin. Vibrations from the clean face are r²SCAN+rVV10's harmonic ones for the same sort of state without the inhibitor, so they leave out any entropy that crowding takes. Estimated vibrations come from a rule of ours, which turns a gas's rigid motions into soft vibrations and is fitted to calculated ones, so their prefactors are only typical ones. On 919 calculated states, most of them outside that fit, it misses the free energy's thermal part by 12% on average (about 13-fold in a rate at 280 °C), and by far more with bulky ligands, so it's shifted to match a like calculated state where there is one. Every site is taken to cover 0.2 nm², to match the calculated one, to ignore its neighbours and to trap each molecule that strikes it while it's empty. Desorption follows from that by detailed balance. “At once” marks a constant over kT/h, about 10¹³ s⁻¹, where this theory fails and no spread is given. A reaction's rate is how fast an unreacted site is converted for good, if that were its only reaction. A product can fall back until its by-product leaves, or until a further step uses it up, which is assumed to take a second. Only the time that a site spends unreacted is counted, so a rate can exceed that step's. The rate includes the wait for a molecule, so it can't exceed the collisions, and methods that all reach that limit may still differ on the barrier. Tunnelling, other conformers and a weakly bound molecule's free gliding are left out, so the spread isn't the whole error. These are single steps on an ideal face, and not rates of growth."}, "known_errors": ["This method's transition states missed our check against measurements: r²SCAN+rVV10 put 18 of 19, mostly of small molecules on silicon and metals, lower against the gas than experiments do, and was off by 0.38 eV on average (76% of their mean size, or 3.7 decades in a rate at 250 °C), and rev-vdW-DF2 by 0.30 eV (59%). A second check judged r²SCAN+rVV10's mean errors by pass marks that we fixed beforehand. Its measurements are mostly of small molecules, and its desorptions mostly of weakly bound ones, near 200 K. The 55 free-energy barriers to desorption from metals were 22% off, mostly too high, which passes, but is no better than guessing one value for all (rev-vdW-DF2 was 30% off, mostly too low, and misses). Without Au and Ag r²SCAN+rVV10's error is 32%, which would miss. The 31 on bare oxides and graphite were 18% off, which passes (rev-vdW-DF2 was 29% off, and misses). The 20 prefactors of desorption were 1.5 decades off, mostly too high, which only just passes, but is no better than guessing one value for all. The 16 free-energy barriers to a first reaction on metals were 26% off, mostly too low, which misses (rev-vdW-DF2 was 26% off, mostly too low, and misses). The 14 free-energy barriers to a layer's decomposition on metals were 51% off, mostly too high, which misses, and is no better than guessing one value for all (rev-vdW-DF2 was 50% off, and misses). The worst was four times too high, in a perfect layer that left its fragments no free site, and 3 more layers gave no value. The 10 chances that a precursor reacts at a collision were 4.2 decades off, too high in 8, which misses, and is no better than guessing one value for all (rev-vdW-DF2 was 4.0 decades off, too high in 8, and misses). About half of those references are our estimates from the dose that saturates a face, whereas the calculation is for its best site. The 12 chances that H₂ or CH₄ reacts at a collision with a metal were 1.6 decades off, too high in 12, which passes (rev-vdW-DF2 was 1.0 decades off, too high in 10, and passes). The 43 full layers' densities were 27% off, which misses. On metals the outcome was right for 42 of 43 molecules that react on heating, and 18 of 27 that leave whole, which misses. Another 5 of its slowest cases hadn't ended. No rate was checked for a precursor of Mo, Ru or Hf, on a native oxide, or for any precursor on a layer.", "The layer is one packing in a small periodic cell, on an ideal slab, and a missing molecule repeats in every cell. A real layer has a range of gaps, and boundaries and dirt, and can spread aside to make room. A co-reactant can also change it, as by hydrolysing a silane's remaining ligands. So these numbers don't say whether a real film grows. No barrier in a layer has been checked against a measurement.", "Forty cases on layers were searched again, from another seed and with twice the effort. In r²SCAN+rVV10, 76 bound states moved by 0.06 eV on average (5% of the binding), and three were lower by 0.2 to 0.9 eV. 126 reactions' tops moved by 0.15 eV (13% of their mean distance from the gas's level): 12 were lower by 0.2 to 1.3 eV, and 14 higher by 0.2 to 1.0. So the fastest rate at 250 °C moved over a hundredfold on 17 of 75 faces. Both searches share their potentials and their rules for sites, and can miss the same path.", "Outside the rates, energies are electronic ones, extrapolated to no smearing, with no zero-point, thermal or entropy terms and no spin–orbit coupling. They hold for this slab and coverage, and the slab's size wasn't varied for this case.", "These are calculated steps on ideal slabs, and no forecast of whether or where a film grows, even where the methods agree. A rule that we built on such steps called 22 of 50 published cases of selective deposition rightly (44%), where always saying “no selectivity” gets 25."], "on_the_full_layer": {"the_layer_alone": {"room_above_the_roomiest_site_Å": 2.4, "work_function_eV": 2.82, "dipole_e_Å": 1.83}, "binding": {"doubts": ["Some of these results are doubtful; see the notes after them."], "value": {"quantity": "adsorption energy of the whole precursor, which is negative where it binds", "eV": {"r²SCAN+rVV10": -3.45, "optB88-vdW": -2.8, "rev-vdW-DF2": -2.88}, "agreement": "The slab's 3 methods with dispersion agree on the sign, and span 0.65 eV, or 19% of r²SCAN+rVV10's value."}, "held_by": "bonding of its Mo to the face's W and bonding of its Cl to the face's W", "shortest_distances_Å": {"its Cl to the face's W": 2.45, "its Mo to the face's W": 2.59}, "height_of_its_Mo_above_the_undisturbed_layer's_highest_heavy_atom_Å": -1.7, "bader_charge_of_the_bound_molecule_e": -2.07, "notes_on_the_results": {"doubts": ["The search moved inhibitors by up to 2.0 Å across the face, and the energies include that. No barrier to those moves was calculated, so the layer may block more than this shows."]}}, "reactions": [{"sort": "scission of its Mo–Cl bond", "equation": "MoCl₅ → MoCl₄* + Cl*", "outcome": "DFT converged a saddle, which in the learned potential leads from the whole precursor to the products.", "doubts": ["Some of these results are doubtful; see the notes after them."], "values": [{"quantity": "energy of the saddle, from the layer and the gas apart", "eV": {"r²SCAN+rVV10": -3.14, "optB88-vdW": -2.56, "rev-vdW-DF2": -2.66}, "agreement": "The slab's 3 methods with dispersion agree on the sign, and span 0.58 eV, or 18% of r²SCAN+rVV10's value."}, {"quantity": "barrier, from the bound precursor to the saddle", "eV": {"r²SCAN+rVV10": 0.31, "optB88-vdW": 0.24, "rev-vdW-DF2": 0.22}, "agreement": "The slab's 3 methods with dispersion span 0.09 eV, or 29% of r²SCAN+rVV10's value."}, {"quantity": "that top less the same reaction's on the clean face, each from its own reactants apart, in its own cell and at its own best site, which needn't be the same one", "eV": {"r²SCAN+rVV10": 3.62, "optB88-vdW": 3.43, "rev-vdW-DF2": 3.47}, "agreement": "The slab's 3 methods with dispersion agree on the sign, and span 0.19 eV, or 5% of r²SCAN+rVV10's value."}, {"quantity": "reaction energy with all the products on the surface, from the layer and the gas apart", "eV": {"r²SCAN+rVV10": -3.19, "optB88-vdW": -2.6, "rev-vdW-DF2": -2.72}, "agreement": "The slab's 3 methods with dispersion agree on the sign, and span 0.59 eV, or 18% of r²SCAN+rVV10's value."}], "states": [{"state": "the reaction's top", "energy_eV": -3.14, "lengths_Å": {"Mo149–Cl152": 3.0, "Mo149–W83": 2.62, "Cl152–W84": 2.55}, "height_of_its_Mo_above_the_undisturbed_layer's_highest_heavy_atom_Å": -1.9, "bonded_neighbours_Å": {"W83": "Mo149 2.62, Cl151 2.63, 10 W at 2.67 to 3.23", "W84": "Cl152 2.55, Cl153 2.83, 10 W at 2.70 to 3.21, Mo149 2.73", "Mo149": "Cl150 2.43, Cl153 2.49, Cl151 2.51, Cl154 2.51, W83 2.62, W80 2.64, W84 2.73, W79 3.16", "Cl152": "W64 2.53, W84 2.55, W81 2.58"}, "bader_charges_e": {"W83": 0.16, "W84": 0.29, "Mo149": 0.87, "Cl152": -0.63}, "work_function_eV": 3.79, "dipole_e_Å": 1.04}, {"state": "the products on the surface", "energy_eV": -3.19, "lengths_Å": {"Mo149–Cl152": 3.38, "Mo149–W83": 2.59, "Cl152–W84": 2.52}, "height_of_its_Mo_above_the_undisturbed_layer's_highest_heavy_atom_Å": -1.9, "bonded_neighbours_Å": {"W83": "Mo149 2.59, 10 W at 2.67 to 3.26, Cl151 2.69, Cl153 2.96", "W84": "Cl152 2.52, Cl153 2.60, 10 W at 2.69 to 3.29, Mo149 2.84", "Mo149": "Cl150 2.42, Cl154 2.49, Cl153 2.52, Cl151 2.56, W83 2.59, W80 2.62, W84 2.84, W79 2.90", "Cl152": "W64 2.47, W84 2.52, W81 2.54"}, "bader_charges_e": {"W83": 0.14, "W84": 0.34, "Mo149": 0.82, "Cl152": -0.63}, "work_function_eV": 3.75, "dipole_e_Å": 1.07}], "positions_Å": {"the reaction's top": "W64 -3.58 15.31 12.75; W67 -0.82 10.97 12.63; W75 -8.55 10.37 12.66; W78 -3.12 7.10 12.64; W80 -6.06 11.48 12.61; W81 -6.23 14.24 12.77; W83 -3.29 9.81 12.61; W84 -3.53 12.50 12.70; Mo149 -4.52 10.88 14.66; Cl150 -4.52 11.08 17.08; Cl151 -3.61 8.55 14.90; Cl152 -4.48 13.87 14.63; Cl153 -2.11 11.45 14.91; Cl154 -7.00 11.24 14.82"}, "notes_on_the_results": {"doubts": ["The search moved inhibitors by up to 1.5 Å across the face, and the energies include that. No barrier to those moves was calculated, so the layer may block more than this shows."]}}], "not_searched": ["No further reaction was searched, since in the learned potential the precursor reacts freely with the face itself."], "note_on_the_rates": "The bound precursor hardly leaves at these temperatures, so its metal is taken up however slowly it then reacts.", "rates": {"celsius": [250, 400, 550], "gas_pressure_Pa": 10, "log10_collisions_with_a_site_per_second": [4.1, 4.1, 4.0], "the_whole_molecule": {"vibrations": "estimated", "entropy_of_adsorption_J_per_mol_K_at_400_C_and_1_bar": -207, "desorption": {"log10_prefactor_per_second_at_400_C": 18.7, "arrhenius_activation_energy_eV_at_400_C": {"r²SCAN+rVV10": 3.37, "rev-vdW-DF2": 2.8, "optB88-vdW": 2.72}, "log10_rate_constant_per_second": {"r²SCAN+rVV10": [-13.8, -6.5, -2.0], "rev-vdW-DF2": [-8.3, -2.3, 1.5], "optB88-vdW": [-7.6, -1.7, 2.0], "spread": [6.2, 4.8, 4.0]}}, "log10_share_of_sites_taken_if_it_did_not_react": {"r²SCAN+rVV10": [0.0, 0.0, 0.0], "rev-vdW-DF2": [0.0, 0.0, 0.0], "optB88-vdW": [0.0, 0.0, 0.0], "spread": [0.0, 0.0, 0.0]}}, "reactions": [{"equation": "MoCl₅ → MoCl₄* + Cl*", "note": "By r²SCAN+rVV10 at 250 °C its product mostly falls back, so its rate rests on the assumed further step, and would be higher if that is quicker.", "vibrations": "from the clean face and estimated", "over_its_transition_state_from_the_bound_molecule": {"log10_prefactor_per_second_at_400_C": 13.2, "arrhenius_activation_energy_eV_at_400_C": {"r²SCAN+rVV10": 0.37, "rev-vdW-DF2": 0.28, "optB88-vdW": 0.3}, "log10_rate_constant_per_second": {"r²SCAN+rVV10": [9.7, 10.4, 11.0], "rev-vdW-DF2": [10.5, 11.1, 11.5], "optB88-vdW": [10.3, 11.0, 11.4], "spread": [0.8, 0.7, 0.5]}}, "log10_reverse_rate_constant_per_second": {"r²SCAN+rVV10": [11.8, 11.9, 11.9], "rev-vdW-DF2": [11.7, 11.8, 11.9], "optB88-vdW": [11.9, 12.0, 12.0], "spread": [0.2, 0.2, 0.1]}, "log10_rate_of_first_reaching_its_product_per_site_per_second": {"r²SCAN+rVV10": [4.1, 4.1, 4.0], "rev-vdW-DF2": [4.1, 4.1, 4.0], "optB88-vdW": [4.1, 4.1, 4.0], "spread": [0.0, 0.0, 0.0]}, "log10_rate_per_site_per_second": {"r²SCAN+rVV10": [-2.1, -1.4, -1.0], "rev-vdW-DF2": [-1.2, -0.7, -0.4], "optB88-vdW": [-1.6, -1.0, -0.6], "spread": [0.9, 0.7, 0.6]}}]}}, "on_the_layer_with_one_molecule_missing": {"the_layer_alone": {"room_above_the_roomiest_site_Å": 5.4, "work_function_eV": 3.48, "dipole_e_Å": 1.28}, "binding": {"value": {"quantity": "adsorption energy of the whole precursor, which is negative where it binds", "eV": {"r²SCAN+rVV10": -6.91, "optB88-vdW": -6.33, "rev-vdW-DF2": -6.39}, "agreement": "The slab's 3 methods with dispersion agree on the sign, and span 0.58 eV, or 8% of r²SCAN+rVV10's value."}, "held_by": "bonding of its Mo to the face's W and bonding of its Cl to the face's W", "shortest_distances_Å": {"its Cl to the face's W": 2.44, "its Mo to the face's W": 2.69}, "height_of_its_Mo_above_the_undisturbed_layer's_highest_heavy_atom_Å": -1.6, "bader_charge_of_the_bound_molecule_e": -1.97}, "reactions": [{"sort": "scission of its Mo–Cl bond", "equation": "MoCl₅ → MoCl₄* + Cl*, where the product has changes beyond this equation (1 more Cl parted from the Mo)", "outcome": "DFT converged a saddle, which in the learned potential leads from the whole precursor to the products. On the way in between the inhibitors, the potential found no hump that lay above both its own top of the reaction and a level 1.1 eV under the gas.", "doubts": ["Some of these results are doubtful; see the notes after them."], "values": [{"quantity": "energy of the saddle, from the layer and the gas apart", "eV": {"r²SCAN+rVV10": -6.48, "optB88-vdW": -5.8, "rev-vdW-DF2": -5.91}, "agreement": "The slab's 3 methods with dispersion agree on the sign, and span 0.68 eV, or 10% of r²SCAN+rVV10's value."}, {"quantity": "barrier, from the bound precursor to the saddle", "eV": {"r²SCAN+rVV10": 0.43, "optB88-vdW": 0.54, "rev-vdW-DF2": 0.48}, "agreement": "The slab's 3 methods with dispersion span 0.11 eV, or 26% of r²SCAN+rVV10's value."}, {"quantity": "that top less the same reaction's on the clean face, each from its own reactants apart, in its own cell and at its own best site, which needn't be the same one", "eV": {"r²SCAN+rVV10": 0.28, "optB88-vdW": 0.2, "rev-vdW-DF2": 0.23}, "agreement": "The slab's 3 methods with dispersion agree on the sign, and span 0.08 eV, or 29% of r²SCAN+rVV10's value."}, {"quantity": "reaction energy with all the products on the surface, from the layer and the gas apart", "eV": {"r²SCAN+rVV10": -7.21, "optB88-vdW": -6.42, "rev-vdW-DF2": -6.56}, "agreement": "The slab's 3 methods with dispersion agree on the sign, and span 0.79 eV, or 11% of r²SCAN+rVV10's value."}], "states": [{"state": "the reaction's top", "energy_eV": -6.48, "lengths_Å": {"Mo117–Cl120": 2.81, "Mo117–W72": 2.71, "Cl120–W67": 2.49}, "height_of_its_Mo_above_the_undisturbed_layer's_highest_heavy_atom_Å": -1.6, "bonded_neighbours_Å": {"W67": "Cl120 2.49, Mo117 2.61, 10 W at 2.65 to 3.19", "W72": "Cl121 2.61, Mo117 2.71, 10 W at 2.73 to 3.22", "Mo117": "Cl118 2.40, Cl119 2.49, Cl121 2.51, Cl122 2.52, Cl120 2.81, W67 2.61, W72 2.71, W68 2.75", "Cl120": "W67 2.49, W66 2.63, W83 2.81, Mo117 2.81"}, "bader_charges_e": {"W67": 0.21, "W72": 0.14, "Mo117": 0.99, "Cl120": -0.63}, "moments_muB": {"cell": 0.38, "W67": -0.05, "W72": -0.04, "Mo117": 0.44, "Cl120": 0.0}, "work_function_eV": 4.14, "dipole_e_Å": 0.75}, {"state": "the products on the surface", "energy_eV": -7.21, "lengths_Å": {"Mo117–Cl120": 3.65, "Mo117–W72": 2.54, "Cl120–W67": 2.51}, "height_of_its_Mo_above_the_undisturbed_layer's_highest_heavy_atom_Å": -1.8, "bonded_neighbours_Å": {"W67": "Cl120 2.51, 10 W at 2.67 to 3.19, Mo117 2.82", "W72": "Mo117 2.54, Cl121 2.60, 10 W at 2.65 to 3.31", "Mo117": "Cl118 2.37, Cl122 2.51, Cl121 2.54, W72 2.54, W68 2.59, W67 2.82, W73 2.86", "Cl120": "W67 2.51, W66 2.56, W83 2.57"}, "bader_charges_e": {"W67": 0.25, "W72": 0.11, "Mo117": 0.73, "Cl120": -0.65}, "work_function_eV": 4.04, "dipole_e_Å": 0.83}], "positions_Å": {"the reaction's top": "W66 -0.59 8.15 12.67; W67 -0.78 10.92 12.60; W68 -1.00 13.66 12.76; W71 1.94 9.25 12.66; W72 1.76 12.00 12.69; W73 1.53 14.75 12.69; W83 -3.32 9.79 12.67; W84 -3.49 12.54 12.65; Mo117 0.03 12.11 14.78; Cl118 -0.04 11.90 17.17; Cl119 0.32 14.59 14.90; Cl120 -1.35 9.66 14.67; Cl121 2.02 10.59 14.87; Cl122 -2.33 12.97 14.91"}, "notes_on_the_results": {"doubts": ["Bonds that the equation doesn't show have changed in the products on the surface (Mo117–Cl119 parted), and its energy includes that."]}}], "not_searched": ["No further reaction was searched, since in the learned potential the precursor reacts freely with the face itself."], "note_on_the_rates": "The bound precursor hardly leaves at these temperatures, so its metal is taken up however slowly it then reacts.", "rates": {"celsius": [250, 400, 550], "gas_pressure_Pa": 10, "log10_collisions_with_a_site_per_second": [4.1, 4.1, 4.0], "the_whole_molecule": {"vibrations": "estimated", "entropy_of_adsorption_J_per_mol_K_at_400_C_and_1_bar": -207, "desorption": {"log10_prefactor_per_second_at_400_C": 18.7, "arrhenius_activation_energy_eV_at_400_C": {"r²SCAN+rVV10": 6.83, "rev-vdW-DF2": 6.31, "optB88-vdW": 6.25}, "log10_rate_constant_per_second": {"r²SCAN+rVV10": [-47.2, -32.5, -23.2], "rev-vdW-DF2": [-42.1, -28.6, -20.0], "optB88-vdW": [-41.6, -28.1, -19.6], "spread": [5.6, 4.4, 3.6]}}, "log10_share_of_sites_taken_if_it_did_not_react": {"r²SCAN+rVV10": [0.0, 0.0, 0.0], "rev-vdW-DF2": [0.0, 0.0, 0.0], "optB88-vdW": [0.0, 0.0, 0.0], "spread": [0.0, 0.0, 0.0]}}, "reactions": [{"equation": "MoCl₅ → MoCl₄* + Cl*, where the product has changes beyond this equation (1 more Cl parted from the Mo)", "note": "By r²SCAN+rVV10 at 250 °C its product mostly falls back, so its rate rests on the assumed further step, and would be higher if that is quicker, as when its parts move apart on the metal or one of them desorbs.", "vibrations": "from the clean face and estimated", "over_its_transition_state_from_the_bound_molecule": {"log10_prefactor_per_second_at_400_C": 13.2, "arrhenius_activation_energy_eV_at_400_C": {"r²SCAN+rVV10": 0.49, "rev-vdW-DF2": 0.54, "optB88-vdW": 0.6}, "log10_rate_constant_per_second": {"r²SCAN+rVV10": [8.5, 9.5, 10.2], "rev-vdW-DF2": [8.0, 9.2, 9.9], "optB88-vdW": [7.5, 8.7, 9.6], "spread": [1.0, 0.8, 0.6]}}, "log10_reverse_rate_constant_per_second": {"r²SCAN+rVV10": [5.3, 6.8, 7.8], "rev-vdW-DF2": [6.0, 7.4, 8.3], "optB88-vdW": [6.2, 7.6, 8.4], "spread": [0.9, 0.8, 0.6]}, "log10_rate_of_first_reaching_its_product_per_site_per_second": {"r²SCAN+rVV10": [4.1, 4.1, 4.0], "rev-vdW-DF2": [4.1, 4.1, 4.0], "optB88-vdW": [4.1, 4.1, 4.0], "spread": [0.0, 0.0, 0.0]}, "log10_rate_per_site_per_second": {"r²SCAN+rVV10": [3.2, 2.7, 2.4], "rev-vdW-DF2": [2.1, 1.8, 1.7], "optB88-vdW": [1.3, 1.2, 1.2], "spread": [1.9, 1.5, 1.2]}}]}}, "run_times": ["annealing of the layer with the learned potential PET-MAD and D3(BJ), 2 runs (116 to 148 atoms): 294 to 427 s each on 16 vCPUs (AMD EPYC).", "search for the precursor's poses on the layer with the learned potential PET-MAD and D3(BJ), 2 runs (122 to 154 atoms): 490 to 573 s each on 16 vCPUs (Intel Xeon).", "search for the precursor's reaction in the layer with the learned potential PET-MAD and D3(BJ), 2 runs (122 to 154 atoms): 1,239 to 4,100 s each on 16 vCPUs (AMD EPYC).", "r²SCAN+rVV10 relaxation of a molecule in the DFT code, with the learned potential PET-MAD choosing the steps (6 atoms): 102 s on 8 vCPUs (AMD EPYC).", "r²SCAN+rVV10 single point of a molecule in the DFT code, with a search for lower electronic states (6 atoms): 49 s on 8 vCPUs (AMD EPYC).", "r²SCAN+rVV10 relaxation, with the learned potential PET-MAD choosing the steps, 6 runs (122 to 154 atoms): 632 to 1,707 s each on 32 vCPUs (Intel Xeon).", "anneals by molecular dynamics, and relaxations with a learned potential, and not DFT, 4 runs (122 to 154 atoms): 120 to 188 s each on one shared H100.", "r²SCAN+rVV10 relaxation, with the learned potential PET-MAD choosing the steps, 3 runs (116 to 148 atoms): 58 to 1,125 s each on 16 vCPUs (AMD EPYC, Intel Xeon).", "r²SCAN+rVV10 single point, with a search for lower electronic states, 2 runs (116 to 148 atoms): 845 to 2,146 s each on 16 vCPUs (AMD EPYC, Intel Xeon).", "r²SCAN+rVV10 single point, with a search for lower electronic states, 6 runs (122 to 154 atoms): 309 to 1,050 s each on 32 vCPUs (AMD EPYC, Intel Xeon).", "r²SCAN+rVV10 search for a saddle in the DFT code, with the learned potential PET-MAD choosing the steps, 2 runs (122 to 154 atoms): 1,742 to 1,973 s each on 32 vCPUs (Intel Xeon).", "rev-vdW-DF2 single point, with a search for lower electronic states, 5 runs (116 to 154 atoms): 303 to 1,709 s each on 16 vCPUs (AMD EPYC, Intel Xeon).", "optB88-vdW single point, with a search for lower electronic states, 5 runs (116 to 154 atoms): 584 to 1,558 s each on 16 vCPUs (AMD EPYC, Intel Xeon).", "rev-vdW-DF2 single point of a molecule in the DFT code, with a search for lower electronic states (6 atoms): 35 s on 8 vCPUs (AMD EPYC).", "optB88-vdW single point of a molecule in the DFT code, with a search for lower electronic states (6 atoms): 52 s on 8 vCPUs (AMD EPYC).", "rev-vdW-DF2 single point, with a search for lower electronic states, 3 runs (122 to 154 atoms): 314 to 558 s each on 32 vCPUs (AMD EPYC, Intel Xeon).", "optB88-vdW single point, with a search for lower electronic states, 3 runs (122 to 154 atoms): 135 to 905 s each on 32 vCPUs (AMD EPYC, Intel Xeon)."]}